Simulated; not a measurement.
{"material": "amorphous Ge₂₅Si₁₁Se₆₄", "nominal_atomic_percent": {"Ge": 25.0, "Se": 64.0, "Si": 11.0}, "how_its_cells_were_made": "A learned potential (a NEP) cooled 6 melts of about 100 atoms (starting temperature 1200 K) at 0.7 K/ps, under 0.3 GPa, and another, PET-MAD, annealed them. VASP, in r²SCAN+rVV10 without spin, then relaxed each glass's atoms and volume at 0 K. The melts were cooled under a load, which was chosen to bring six trial glasses near their measured densities. So fast a quench leaves more disorder than a real glass has, and the composition may really crystallise or unmix.", "cell": "Number 4 of 6. One cell's values scatter about the glass's.", "atoms_in_the_cell": {"Ge": 25, "Se": 64, "Si": 11}, "structure": {"method": "A learned potential's quench, last relaxed in r²SCAN+rVV10 by our DFT code.", "cubic_cell_side_angstrom": 14.438, "positions_angstrom": {"Ge": [[4.0, 4.83, 2.73], [8.22, 14.11, 0.42], [4.12, 12.39, 7.22], [2.12, 1.92, 1.35], [3.82, 1.84, 6.18], [10.62, 6.28, 2.13], [11.61, 8.6, 4.44], [11.21, 2.02, 3.62], [13.43, 5.33, 5.12], [3.15, 4.4, 13.25], [1.28, 3.9, 8.13], [3.42, 1.22, 8.62], [6.96, 13.5, 5.79], [6.76, 0.1, 9.02], [14.05, 13.94, 2.96], [5.39, 10.41, 3.0], [6.62, 4.12, 8.71], [7.32, 5.01, 1.25], [0.64, 13.72, 13.49], [4.37, 8.84, 13.67], [9.07, 13.29, 3.9], [14.21, 3.38, 13.64], [6.66, 4.27, 12.82], [12.29, 2.77, 7.54], [0.7, 7.41, 12.62]], "Se": [[2.62, 12.86, 12.48], [9.58, 10.54, 10.75], [6.32, 9.04, 1.25], [1.51, 2.76, 6.14], [2.96, 2.05, 13.58], [11.41, 3.74, 5.51], [6.71, 10.2, 4.97], [12.08, 12.97, 2.08], [8.22, 3.21, 11.38], [9.45, 4.24, 1.92], [8.15, 0.7, 2.52], [5.33, 12.42, 1.78], [3.81, 2.42, 2.94], [5.04, 0.84, 10.39], [6.54, 6.44, 9.71], [10.26, 6.78, 10.13], [10.32, 12.84, 7.75], [8.63, 14.14, 10.42], [13.98, 1.64, 3.89], [12.42, 13.23, 10.47], [0.06, 3.05, 1.67], [6.16, 5.72, 3.19], [2.44, 6.02, 8.08], [3.24, 5.83, 0.69], [13.0, 7.6, 11.66], [2.48, 5.85, 4.27], [5.14, 3.97, 6.31], [13.69, 1.07, 12.79], [13.45, 0.71, 7.38], [4.7, 4.6, 11.55], [2.02, 9.21, 11.63], [0.11, 12.32, 4.56], [10.61, 2.01, 9.02], [6.29, 3.08, 0.39], [9.93, 0.77, 13.61], [1.3, 5.15, 11.86], [11.1, 10.81, 5.17], [0.0, 7.0, 0.4], [6.41, 0.15, 13.35], [13.14, 9.29, 2.72], [12.3, 9.78, 8.72], [8.82, 8.63, 7.54], [5.43, 7.23, 6.26], [3.63, 10.1, 7.5], [4.56, 13.26, 5.09], [13.99, 11.61, 13.67], [6.46, 12.31, 8.04], [12.8, 5.63, 2.68], [10.7, 7.53, 0.08], [7.1, 1.26, 7.02], [3.38, 9.53, 3.84], [10.3, 0.48, 5.23], [5.56, 10.84, 12.65], [12.54, 7.36, 6.18], [13.47, 4.64, 8.45], [1.8, 2.42, 9.92], [9.54, 7.71, 3.66], [2.44, 13.41, 8.44], [1.59, 13.95, 1.43], [7.41, 6.33, 13.7], [12.02, 4.28, 13.35], [8.63, 4.75, 7.41], [2.56, 9.95, 0.65], [8.68, 11.77, 0.28]], "Si": [[3.72, 5.71, 6.22], [12.68, 11.31, 3.63], [4.71, 9.27, 5.68], [12.51, 6.52, 13.63], [10.27, 8.89, 9.3], [1.7, 10.87, 13.26], [11.16, 11.6, 9.5], [6.49, 11.13, 0.22], [11.68, 0.01, 8.66], [8.18, 1.05, 12.2], [8.5, 6.62, 8.64]]}}, "density": {"method": "The volume that VASP's r²SCAN+rVV10 gave after the learned potential's quench.", "known_error": "It was about 4% under the measured density in 32 chalcogenide glasses and films.", "g_per_cm3": 3.96}, "thermal_conductivity": {"method": "Calculated by the harmonic theory of Allen and Feldman, in r²SCAN+rVV10 without spin, by our plane-wave PAW DFT code. That relaxed the cell's atoms again at its volume, to 0.003 eV/Å, and found its force constants by perturbation theory, at 300 eV and Γ. They were interpolated to 4×4×4 wavevectors, with the long-ranged forces of the Born charges. A mode's diffusivity sums its couplings to the others by the heat flux, and we gave that sum's delta function a Gaussian's standard deviation of 0.44 meV, which is four spacings of the lower half of the modes. The modes have Bose–Einstein statistics, and the structure is frozen at every temperature. Anharmonicity, the long free paths of sound waves, any electrons' heat and a film's interfaces are left out.", "known_error": "It usually reads low, and it failed its check on changes. For about 35 chalcogenide glasses and films at room temperature, it gave a median of about 0.75 of the measured value, and 0.6 to 1.15 for eight in ten. Most bulk selenides read about 0.7, as did Ge₂Sb₂Te₅, the best-measured film, while one laboratory's films and two Te-rich glasses mostly read high. It followed the changes among bulk Ge–Ga–Se glasses, but among like tellurides it did worse than assuming none. Other temperatures are unchecked, and many such glasses soften or crystallise below 600 K.", "at_300_k_w_per_m_k": 0.148, "along_x_y_and_z_at_300_k_w_per_m_k": [0.13, 0.2, 0.115], "by_temperature_w_per_m_k": {"100 K": 0.13, "150 K": 0.139, "200 K": 0.144, "250 K": 0.147, "300 K": 0.148, "400 K": 0.15, "500 K": 0.151, "600 K": 0.151}}, "dielectric_response": {"method": "Perturbation theory in r²SCAN+rVV10 by our DFT code, on one shifted k-point, with the ions' part from the harmonic modes at Γ. One soft mode can dominate that part in a cell.", "known_error": "These weren't checked against measurements, and defect levels in a quenched cell's gap can inflate them. In 99 chalcogenide cells the electronic constant was a median 6% above that of a method in VASP, and the static one 9%.", "electronic_dielectric_constant": 6.24, "static_dielectric_constant": 10.6, "mean_born_charges_e": {"Ge": 2.16, "Se": -1.25, "Si": 2.35}}, "run_times": ["r²SCAN+rVV10 relaxation, perturbation theory with a field and Allen–Feldman sums in our DFT code (100 atoms): 1,026 s on 16 vCPUs (AMD EPYC)."]}